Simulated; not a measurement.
{"material": "amorphous SiO₂/largely crystalline HfO₂ with an oxide layer of 50% Ge and 50% La, at 3.6×10¹⁴ cations/cm²", "family": "thinner and thicker dipole layers between amorphous silica and largely crystalline hafnia", "design": {"dopant": "La", "codopant": "Ge", "share": 50, "cations": 4}, "added_cations_1e14_per_cm2": {"Ge": 1.81, "La": 1.81}, "method": "Learned potentials made this structure. NEP89 quenched the two films, and PET-MAD relaxed them, and then, with every mass set to 25 u, melted the middle of the stack at 5000 K, held it at 3200 K for 4.5 ps, cooled it to 1400 K in 9 ps and then to 100 K, and relaxed it. r²SCAN at 500 eV (PAW, Γ point, dipole correction) then relaxed it for up to 12 steps, towards 0.12 eV/Å. Atoms tagged 0 stayed where the potentials put them, and those tagged 2 moved as one body. The undoped stacks' and crystalline oxides' values were calculated beforehand in the DFT code, with the same PAW files. A threshold shift is the vacuum step of a blank, which is the same stack with a layer of HfO₂, less this stack's. The blank's layer has as many cations as this one. What HSE06 adds to the blank is taken from a blank with eight. No cell was tested for whether bonds still join the silica to the hafnia.", "check_against_measurements": "At this dose the method failed its check. With La, Al and Y, mean shifts from the blank were 0.165 V off, where predicting no shift gives 0.166, though the three came out in the measured order. From the stack with no layer, which wasn't the check's zero, they were 0.05 V off. The measured values were interpolated or scaled from other doses, and the other elements and quantities are unchecked at this one. No measured shift was compared for Ge. Measured with La alone, in other stacks: −55 mV for each 10¹⁴/cm² (Suarez-Segovia et al., IEEE Electron Device Letters), and −0.35 V from a cap of unknown dose (Sato et al., VLSI Symposium 2008).", "limits": "There is no silicon channel, gate metal or fixed charge, and the layer was put at the interface by hand. The potentials have no explicit long-range electrostatics. PET-MAD's energies favour large dipoles more than r²SCAN's do, so it probably exaggerates differences between layers. The slab's free faces can set its gap. The melt's height is fixed by an assumed volume for each oxide, which the added thickness mostly repeats.", "note": "This is one small glass. Its step scatters from glass to glass by 0.6 to 1.2 V, depending on the layer, so only the mean of many is a prediction. A state's shares are as the DFT code divides it among the atoms, and another division would give other shares.", "zero_of_the_shifts": "The blank only adds HfO₂ to HfO₂, which should shift nothing, yet its vacuum step lies 0.21 ± 0.05 V from that of the stack with no layer, for an unknown cause. So the zero of these shifts is unsure by about that much, and those from the blank were mostly more negative than the measured ones.", "threshold_shift_of_all_cells_V": {"mean": -0.225, "standard_error": 0.069, "cells": 127, "mean_from_the_stack_with_no_layer": -0.007}, "r2SCAN": {"vacuum_step_hafnia_less_silica_eV": 0.754, "slab_gap_eV": 1.908, "highest_filled_state_shares": {"O": 0.95, "Si": 0.0, "Hf": 0.05, "La": 0.0, "Ge": 0.0}, "lowest_empty_state_shares": {"O": 0.45, "Si": 0.54, "Hf": 0.0, "La": 0.0, "Ge": 0.0}, "threshold_shift_V": -2.157, "largest_force_left_eV_per_angstrom": 0.095, "dopants": {"Ge": {"effective_coordination_number": 3.92, "oxygen_bond_angstrom": 1.76, "share_of_its_oxygens_on_Si": 0.25, "share_of_its_oxygens_on_Hf": 0.88}, "La": {"effective_coordination_number": 4.47, "oxygen_bond_angstrom": 2.375, "share_of_its_oxygens_on_Si": 0.1, "share_of_its_oxygens_on_Hf": 0.9}}, "Si_O_Si_bridges": 46, "oxygens_on_one_Si": 5, "O_O_bonds": 0}, "structure_from_the_learned_potentials": {"cell_angstrom": [10.5, 10.5, 28.0], "elements": "O O O Si O Si Si Si Si O O O Si O O Si O O Si O Si O O Si O Si O Si O Si O O O O O Si O O Si O Si O O O O O O Si O O O O O O O Si O Si Si Si Si O Si O O O O O Si O O O O Hf O Hf Hf O O O O O O O O O Hf Hf O O O Hf O Hf O O O O Hf O Hf O O O Hf O Hf Hf O O O O Hf Hf Hf O Hf Hf O Hf O O O Hf Hf Hf O O O Hf O Hf O O O O O O O O Hf O O O O La O La O O Ge O O O Ge", "tags": "10100111100101111100001100001000111111010101001000010001111010110101010022122122122221112121112222212211211121221221111211112212122111212111122211111111111", "positions_angstrom": [[2.246, 4.575, 10.569], [8.64, 5.703, 7.591], [2.216, 9.828, 9.242], [5.654, 4.928, 6.782], [6.681, 10.021, 8.891], [5.962, 0.929, 9.146], [1.999, 4.376, 12.28], [2.106, 7.36, 12.264], [1.64, 4.838, 9.203], [6.353, 4.644, 8.228], [8.553, 8.902, 7.473], [3.6, 4.184, 12.593], [1.719, 0.686, 8.572], [7.772, 0.593, 12.275], [7.354, 6.08, 11.647], [9.189, 10.142, 11.9], [4.553, 0.798, 9.951], [9.431, 10.085, 13.728], [2.967, 1.622, 6.003], [2.766, 3.223, 5.692], [8.082, 9.222, 8.97], [2.188, 3.916, 8.061], [7.755, 7.769, 9.68], [1.196, 1.637, 11.354], [8.873, 7.211, 5.444], [7.969, 4.474, 8.438], [9.904, 9.843, 5.432], [2.728, 4.519, 6.646], [9.421, 4.839, 12.439], [0.227, 0.651, 5.973], [0.451, 7.987, 6.814], [4.494, 1.259, 5.51], [7.338, 3.369, 12.104], [8.981, 10.002, 10.121], [8.483, 4.447, 9.951], [2.787, 8.345, 9.459], [1.287, 1.752, 9.722], [6.219, 8.341, 11.828], [8.563, 2.838, 6.05], [2.718, 1.394, 11.838], [8.208, 5.837, 6.02], [6.923, 1.847, 10.078], [2.876, 1.287, 7.597], [1.548, 1.298, 14.949], [8.455, 3.114, 7.664], [5.592, 3.574, 5.916], [1.417, 5.897, 12.454], [9.53, 8.482, 6.26], [0.432, 0.506, 7.589], [6.58, 5.996, 5.973], [1.726, 0.815, 5.311], [1.868, 7.719, 10.653], [4.114, 5.325, 6.907], [0.811, 6.047, 8.6], [7.326, 1.817, 5.635], [7.58, 7.639, 11.285], [4.081, 9.801, 12.067], [4.178, 0.808, 11.546], [4.641, 8.377, 11.589], [1.43, 6.865, 7.348], [6.89, 1.875, 11.697], [1.761, 5.754, 6.197], [8.134, 4.669, 11.534], [0.887, 3.122, 11.996], [8.563, 4.352, 5.365], [1.507, 8.268, 13.415], [5.712, 1.647, 7.749], [4.314, 8.243, 9.98], [5.797, 2.002, 6.178], [8.748, 8.466, 12.089], [2.737, 7.598, 7.978], [9.898, 2.016, 5.669], [8.253, 3.03, 20.876], [9.727, 10.028, 22.26], [3.998, 7.048, 17.684], [9.728, 3.029, 22.26], [1.889, 8.278, 21.157], [9.175, 9.691, 18.346], [0.523, 4.777, 22.628], [3.002, 6.528, 20.872], [0.253, 9.492, 16.263], [5.724, 6.53, 20.679], [8.582, 1.28, 22.689], [3.33, 4.779, 22.687], [8.251, 6.532, 20.876], [5.451, 9.571, 14.466], [0.687, 2.998, 18.463], [10.255, 0.794, 15.345], [0.522, 8.279, 22.631], [6.949, 7.99, 19.114], [5.722, 10.029, 20.679], [5.987, 3.202, 18.472], [4.079, 2.438, 14.858], [0.413, 6.488, 18.528], [0.476, 3.028, 20.672], [5.771, 1.278, 22.636], [3.005, 3.029, 20.872], [8.582, 8.281, 22.689], [4.476, 3.028, 22.262], [1.33, 8.268, 18.94], [7.14, 1.28, 21.164], [3.329, 1.28, 22.686], [6.8, 6.542, 16.945], [9.323, 2.356, 14.473], [7.141, 4.78, 21.162], [1.403, 6.438, 16.766], [5.678, 6.474, 18.599], [0.605, 10.062, 18.287], [0.473, 10.028, 20.673], [9.819, 4.51, 18.2], [0.474, 6.529, 20.674], [8.583, 4.781, 22.688], [7.905, 8.502, 17.452], [7.138, 8.28, 21.166], [1.892, 4.777, 21.157], [1.626, 1.255, 19.055], [2.998, 5.291, 17.251], [7.32, 9.964, 14.407], [2.199, 3.288, 17.068], [4.473, 10.028, 22.263], [1.679, 4.1, 14.084], [7.095, 3.509, 16.873], [1.749, 4.898, 18.997], [8.24, 5.085, 17.041], [1.89, 1.279, 21.156], [9.727, 6.529, 22.26], [4.56, 4.613, 18.385], [5.771, 4.778, 22.633], [9.354, 5.253, 15.328], [4.474, 6.527, 22.263], [5.726, 3.028, 20.678], [10.137, 3.993, 14.053], [9.293, 7.006, 17.498], [7.074, 4.89, 19.044], [3.329, 8.279, 22.685], [7.573, 0.618, 16.01], [0.522, 1.28, 22.628], [6.988, 1.383, 18.856], [3.842, 5.264, 15.411], [8.046, 8.416, 15.354], [2.994, 1.578, 16.31], [3.001, 10.029, 20.873], [8.251, 10.03, 20.876], [5.77, 8.279, 22.638], [4.943, 1.709, 17.315], [10.311, 7.713, 14.917], [10.383, 1.571, 17.258], [4.003, 8.609, 15.886], [5.393, 1.612, 12.265], [3.76, 7.279, 12.394], [3.506, 3.954, 14.342], [5.954, 9.459, 17.252], [0.073, 0.57, 11.755], [2.83, 10.206, 16.908], [6.371, 0.638, 17.363]]}, "structure_after_r2SCAN": {"cell_angstrom": [10.5, 10.5, 28.0], "elements": "O O O Si O Si Si Si Si O O O Si O O Si O O Si O Si O O Si O Si O Si O Si O O O O O Si O O Si O Si O O O O O O Si O O O O O O O Si O Si Si Si Si O Si O O O O O Si O O O O Hf O Hf Hf O O O O O O O O O Hf Hf O O O Hf O Hf O O O O Hf O Hf O O O Hf O Hf Hf O O O O Hf Hf Hf O Hf Hf O Hf O O O Hf Hf Hf O O O Hf O Hf O O O O O O O O Hf O O O O La O La O O Ge O O O Ge", "tags": "10100111100101111100001100001000111111010101001000010001111010110101010022122122122221112121112222212211211121221221111211112212122111212111122211111111111", "positions_angstrom": [[2.332, 4.627, 10.545], [8.64, 5.703, 7.591], [2.19, 9.816, 9.235], [5.654, 4.928, 6.782], [6.681, 10.021, 8.891], [5.964, 0.928, 9.147], [2.118, 4.339, 12.247], [2.19, 7.313, 12.264], [1.646, 4.84, 9.21], [6.353, 4.644, 8.228], [8.553, 8.902, 7.473], [3.726, 4.098, 12.493], [1.719, 0.686, 8.572], [7.818, 0.56, 12.211], [7.374, 6.05, 11.625], [9.244, 10.108, 11.857], [4.554, 0.778, 9.931], [9.509, 10.008, 13.603], [2.967, 1.622, 6.003], [2.766, 3.223, 5.692], [8.082, 9.222, 8.97], [2.188, 3.916, 8.061], [7.766, 7.745, 9.626], [1.233, 1.632, 11.323], [8.873, 7.211, 5.444], [7.969, 4.474, 8.438], [9.904, 9.843, 5.432], [2.728, 4.519, 6.646], [9.469, 4.783, 12.392], [0.227, 0.651, 5.973], [0.451, 7.987, 6.814], [4.494, 1.259, 5.51], [7.346, 3.343, 12.093], [9.019, 9.987, 10.076], [8.493, 4.422, 9.939], [2.791, 8.341, 9.46], [1.318, 1.774, 9.693], [6.255, 8.334, 11.73], [8.563, 2.838, 6.05], [2.747, 1.375, 11.812], [8.208, 5.837, 6.02], [6.924, 1.853, 10.062], [2.876, 1.287, 7.597], [1.665, 1.158, 14.826], [8.455, 3.114, 7.664], [5.592, 3.574, 5.916], [1.509, 5.85, 12.49], [9.53, 8.482, 6.26], [0.432, 0.506, 7.589], [6.58, 5.996, 5.973], [1.726, 0.815, 5.311], [1.896, 7.701, 10.665], [4.114, 5.325, 6.907], [0.811, 6.047, 8.6], [7.326, 1.817, 5.635], [7.605, 7.598, 11.231], [4.077, 9.756, 12.026], [4.198, 0.771, 11.531], [4.676, 8.35, 11.543], [1.43, 6.865, 7.348], [6.922, 1.842, 11.685], [1.761, 5.754, 6.197], [8.156, 4.638, 11.531], [0.943, 3.135, 11.914], [8.563, 4.352, 5.365], [1.654, 8.222, 13.438], [5.712, 1.647, 7.749], [4.328, 8.244, 9.936], [5.797, 2.002, 6.178], [8.776, 8.426, 12.004], [2.737, 7.598, 7.978], [9.898, 2.016, 5.669], [8.401, 2.844, 20.738], [9.875, 9.843, 22.123], [4.15, 6.854, 17.536], [9.877, 2.843, 22.123], [2.038, 8.093, 21.02], [9.298, 9.548, 18.188], [0.671, 4.591, 22.49], [3.151, 6.343, 20.735], [0.396, 9.354, 16.142], [5.872, 6.345, 20.541], [8.73, 1.094, 22.551], [3.479, 4.593, 22.549], [8.399, 6.346, 20.739], [5.576, 9.313, 14.31], [0.827, 2.831, 18.342], [10.383, 0.653, 15.24], [0.67, 8.094, 22.493], [7.069, 7.815, 18.98], [5.871, 9.843, 20.542], [6.134, 3.022, 18.344], [4.201, 2.238, 14.718], [0.555, 6.302, 18.407], [0.624, 2.842, 20.535], [5.919, 1.093, 22.498], [3.153, 2.843, 20.734], [8.73, 8.095, 22.552], [4.625, 2.842, 22.125], [1.463, 8.09, 18.796], [7.288, 1.094, 21.027], [3.478, 1.094, 22.548], [6.942, 6.365, 16.818], [9.477, 2.223, 14.312], [7.29, 4.594, 21.025], [1.55, 6.273, 16.632], [5.819, 6.286, 18.474], [0.74, 9.888, 18.178], [0.622, 9.842, 20.536], [9.966, 4.35, 18.085], [0.622, 6.344, 20.536], [8.731, 4.596, 22.55], [8.032, 8.328, 17.344], [7.286, 8.095, 21.028], [2.04, 4.592, 21.02], [1.774, 1.08, 18.895], [3.144, 5.104, 17.13], [7.421, 9.801, 14.295], [2.322, 3.122, 16.927], [4.622, 9.843, 22.126], [1.837, 3.962, 14.001], [7.237, 3.332, 16.736], [1.901, 4.722, 18.857], [8.369, 4.904, 16.937], [2.039, 1.094, 21.019], [9.875, 6.344, 22.122], [4.701, 4.423, 18.246], [5.919, 4.592, 22.495], [9.497, 5.095, 15.234], [4.622, 6.342, 22.125], [5.874, 2.842, 20.541], [10.273, 3.858, 13.939], [9.447, 6.846, 17.372], [7.223, 4.71, 18.904], [3.477, 8.093, 22.547], [7.632, 0.524, 15.829], [0.67, 1.094, 22.49], [7.127, 1.203, 18.709], [4.015, 5.078, 15.302], [8.214, 8.294, 15.25], [3.116, 1.407, 16.201], [3.15, 9.844, 20.735], [8.399, 9.844, 20.738], [5.918, 8.093, 22.5], [5.057, 1.54, 17.191], [10.461, 7.494, 14.918], [10.502, 1.443, 17.119], [4.087, 8.393, 15.735], [5.43, 1.546, 12.24], [3.842, 7.205, 12.326], [3.662, 3.776, 14.234], [6.1, 9.292, 17.083], [0.114, 0.558, 11.672], [2.969, 10.03, 16.753], [6.492, 0.475, 17.225]]}, "run_times": ["melt and quench of 2 cells with the learned potential PET-MAD, 64 runs (155 atoms): 2,180 to 5,433 s each on 4 vCPUs (AMD EPYC, Intel Xeon).", "r²SCAN relaxation, 128 runs (155 atoms): 104 to 811 s each on 16 vCPUs (AMD EPYC, Intel Xeon).", "HSE06 single point, 4 runs (155 atoms): 494 to 588 s each on 16 vCPUs (AMD EPYC)."]}